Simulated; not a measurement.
{"formula": "CsAg2BrCl2", "space_group": "P2_1/m", "property": "electric field gradients and quadrupole couplings", "method": {"name": "r²SCAN+rVV10", "program": "dft", "known_error": "In our tests on 74 crystals, 83 quadrupole couplings of various elements lay typically 10% from the measured ones, and within 25% four times in five, though small ones can be far off."}, "notes": ["The gradients are for atoms at rest. Vzz is the tensor's principal value of largest size. A coupling is the size of eQVzz/h, for the isotope's tabulated quadrupole moment Q (Stone, IAEA, INDC(NDS)-0833, 2021). A site's number counts its element's sites in the structure's order.", "The remaining notes are on the crystal's structure and ground state.", "r²SCAN+rVV10 puts Cu's and Ag's filled d levels too high, so such a compound's gap is typically 1 to 2 eV too narrow, and can close."], "caution": "Some of these results are doubtful; see the notes after them.", "values": {"sites": {"Cs": {"Vzz_1e21_V_per_m2": 3.56, "asymmetry": 0.84, "isotope": "133Cs", "quadrupole_coupling_size_MHz": 0.295, "highest_NQR_line_MHz": 0.058}, "Ag": {"Vzz_1e21_V_per_m2": 5.37, "asymmetry": 0.74}, "Br": {"Vzz_1e21_V_per_m2": 14.3, "asymmetry": 0.51, "isotope": "79Br", "quadrupole_coupling_size_MHz": 106, "highest_NQR_line_MHz": 55.5}, "Cl1": {"Vzz_1e21_V_per_m2": 7.44, "asymmetry": 0.68, "Vzz_axis": "at 34° to its shortest bond (to Ag)", "isotope": "35Cl", "quadrupole_coupling_size_MHz": 14.7, "highest_NQR_line_MHz": 7.89}, "Cl2": {"Vzz_1e21_V_per_m2": 8.52, "asymmetry": 0.89, "Vzz_axis": "at 36° to its shortest bond (to Ag)", "isotope": "35Cl", "quadrupole_coupling_size_MHz": 16.8, "highest_NQR_line_MHz": 9.46}}}, "structure": {"cell": {"a": 7.719, "b": 5.895, "c": 7.918, "beta": 106.49}, "sites": [["Cs", "2e", 0.1469, 0.25, 0.3121], ["Ag", "4f", 0.4016, 0.0034, 0.8133], ["Br", "2e", 0.7125, 0.25, 0.9292], ["Cl", "2e", 0.1106, 0.25, 0.7457], ["Cl", "2e", 0.6229, 0.25, 0.4506]], "relaxed_in": "r²SCAN+rVV10", "starting_structure": "a calculated one from the Alexandria database"}, "ground_state": {"method": "r²SCAN+rVV10", "program": "dft", "energy_above_hull_meV_per_atom": 27, "magnetic_order": "none"}, "notes_on_the_results": {"notes": ["By Löwdin's projections, Cl1's p orbital along the axis of Vzz holds 1.79 electrons, and the two across it 1.88 each on average; Cl2's p orbital along the axis of Vzz holds 1.78 electrons, and the two across it 1.87 each on average. These counts move charge from anions to cations, so they compare only between sites with like neighbours, and to about 0.03 electron. In our tests an imbalance of under 0.2 electron followed the gradient poorly.", "Where the asymmetry is near 1, Vzz's sign and axis say little."]}, "run_times": {"this_property": ["r²SCAN+rVV10 single point with electric field gradients (12 atoms, 120 k-points): 15 s on 16 vCPUs (Intel Xeon).", "r²SCAN+rVV10 single point (12 atoms, 120 k-points): 14 s on 16 vCPUs (Intel Xeon).", "Together these used 7.7 vCPU-minutes."]}}